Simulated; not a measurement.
{"material": "amorphous Si₀.₈Zr₀.₂O₂ on Ga₂AsSb", "family": "amorphous insulators on silicon, germanium and other cubic channels", "design": {"channel": "Ga2AsSb", "host": "Si", "guest": "Zr", "share": 0.2, "nitrogen": 0}, "what": "one cell of amorphous Si₀.₈Zr₀.₂O₂", "formula": "Zr7O70Si28", "method": "Quenched from the melt with the learned potential PET-MAD, which also gave the vibrations, and relaxed with its cell in r²SCAN (our DFT code). The gap with vibrations is from one snapshot, so its difference from the gap at rest is noisy. A gap is at Γ. It passes over one filled level for every 20 anions, and up to as many empty ones that are spread over fewer than ten atoms. The optical permittivity is from r²SCAN in VASP.", "check_against_measurements": {"summary": "This method failed its check, against internal photoemission from one group on 12 channels and photoemission from seven groups on silicon. Between channels, a change in the insulator's conduction edge over the channel's valence edge was 0.68 eV off (root mean square), where 0.5 was allowed and predicting no change gives 0.70. A change of insulator was 0.69 eV off for electrons, against 0.64, and 0.87 for holes, against 0.92. Without silica, both were about twice as far off as predicting no change. Against internal photoemission, the conduction edges of insulators other than silica lay 0.5 eV too low on silicon, on average, and 0.5 eV too high on germanium. Barriers for holes were 0.7 eV too high on average, and Al₂O₃'s and HfO₂'s on silicon 0.9 to 2.3 eV too high. Nine of the alloy channels weren't compared, SiGe among them. The channel's gap, which the barrier for electrons subtracts, is unchecked, as are the density, the permittivity and the bonds.", "properties": {}}, "caveats": ["By our own rule, a cell is partly crystallised if its cations' strongest Bragg peak is over half a perfect crystal's. Glassy ones have 0.15 to 0.4 of it, and some lie between.", "The hybrid's gaps of these glasses can miss those of real films by about 2 eV either way. Silica's is 9.9 eV against a measured 8.9 (Afanas'ev and Stesmans, 2000)."], "quench_ps": 13.8, "partly_crystallised": false, "density_g_cm3": 2.663, "optical_permittivity_zz": 2.408, "gap_ev": {"r2scan": 5.543, "hse06": 6.689, "dielectric_dependent_pbe0": 9.404, "dielectric_dependent_pbe0_with_vibrations": 8.656}, "cations": {"Si": {"anions_around": 4.036, "median_bond_angstrom": 1.619}, "Zr": {"anions_around": 4.857, "median_bond_angstrom": 1.999}}, "largest_force_left_ev_angstrom": 0.026, "structure_from_learned_potential": {"lattice_angstrom": [[11.646, 0.0, 0.0], [0.0, 11.646, 0.0], [0.0, 0.0, 11.646]], "sites_fractional": [["O", 0.4347, 0.8552, 0.7064], ["O", 0.5312, 0.6625, 0.614], ["O", 0.0476, 0.9109, 0.9264], ["O", 0.4133, 0.1774, 0.6615], ["O", 0.6422, 0.9817, 0.8693], ["O", 0.412, 0.0031, 0.8716], ["O", 0.2669, 0.5179, 0.8777], ["Zr", 0.2044, 0.8162, 0.4237], ["Si", 0.0022, 0.0262, 0.2448], ["O", 0.7892, 0.2819, 0.917], ["Si", 0.548, 0.2145, 0.6393], ["O", 0.5527, 0.3061, 0.5323], ["O", 0.1433, 0.1119, 0.925], ["Zr", 0.0612, 0.6842, 0.6641], ["Zr", 0.5453, 0.4895, 0.5996], ["O", 0.7514, 0.3891, 0.1129], ["Si", 0.3415, 0.9266, 0.7799], ["O", 0.0566, 0.6929, 0.8697], ["O", 0.8923, 0.7418, 0.0894], ["O", 0.6253, 0.9077, 0.393], ["Si", 0.6719, 0.4111, 0.2234], ["Si", 0.5326, 0.0452, 0.9272], ["Si", 0.2936, 0.4158, 0.9662], ["O", 0.8141, 0.5126, 0.9359], ["O", 0.6035, 0.2974, 0.2628], ["O", 0.2189, 0.6356, 0.7015], ["Si", 0.4917, 0.9099, 0.1451], ["O", 0.4244, 0.1464, 0.3932], ["O", 0.6258, 0.7687, 0.7925], ["O", 0.4016, 0.3441, 0.9193], ["Si", 0.2571, 0.8375, 0.1248], ["O", 0.9777, 0.4333, 0.2952], ["O", 0.31, 0.4675, 0.0925], ["O", 0.0099, 0.0608, 0.1085], ["Zr", 0.8629, 0.2241, 0.78], ["O", 0.5505, 0.181, 0.9122], ["Si", 0.9482, 0.9218, 0.8036], ["O", 0.1881, 0.3262, 0.9607], ["O", 0.1202, 0.9463, 0.4884], ["Si", 0.6972, 0.0528, 0.5999], ["O", 0.7901, 0.7803, 0.2922], ["O", 0.3911, 0.483, 0.6798], ["O", 0.5784, 0.5132, 0.2048], ["Zr", 0.9348, 0.62, 0.9805], ["Si", 0.8813, 0.1491, 0.4271], ["Si", 0.5162, 0.579, 0.3118], ["Si", 0.2795, 0.1436, 0.658], ["O", 0.2674, 0.0108, 0.6995], ["O", 0.832, 0.8523, 0.8442], ["O", 0.3374, 0.3772, 0.2972], ["Zr", 0.4704, 0.9831, 0.4214], ["O", 0.1089, 0.7022, 0.5056], ["Si", 0.9109, 0.7693, 0.2261], ["Si", 0.1407, 0.2382, 0.8649], ["O", 0.7546, 0.4612, 0.3233], ["O", 0.5133, 0.4921, 0.4232], ["O", 0.0168, 0.533, 0.0942], ["O", 0.3844, 0.5982, 0.2694], ["O", 0.8641, 0.3503, 0.6714], ["O", 0.6066, 0.8367, 0.1745], ["O", 0.1817, 0.7525, 0.0405], ["O", 0.9308, 0.5752, 0.6921], ["Si", 0.0387, 0.541, 0.2326], ["Si", 0.5056, 0.7353, 0.7271], ["O", 0.0017, 0.1443, 0.4971], ["O", 0.247, 0.8422, 0.8415], ["O", 0.435, 0.9621, 0.2574], ["O", 0.7117, 0.507, 0.6344], ["O", 0.9853, 0.8871, 0.2473], ["O", 0.6095, 0.4075, 0.9392], ["Si", 0.6537, 0.8066, 0.3034], ["Zr", 0.4723, 0.3006, 0.3701], ["O", 0.4233, 0.6608, 0.8115], ["O", 0.2146, 0.2277, 0.7473], ["O", 0.9853, 0.6627, 0.2771], ["O", 0.0132, 0.2733, 0.8347], ["O", 0.2092, 0.9631, 0.0805], ["O", 0.8913, 0.0857, 0.3032], ["Si", 0.1027, 0.0198, 0.0151], ["O", 0.9185, 0.0532, 0.7842], ["O", 0.1733, 0.536, 0.2599], ["Si", 0.1197, 0.0806, 0.4593], ["O", 0.7908, 0.0786, 0.5038], ["Si", 0.8707, 0.4147, 0.3817], ["O", 0.8945, 0.4863, 0.4962], ["O", 0.5524, 0.3233, 0.7397], ["O", 0.6862, 0.1653, 0.6878], ["O", 0.2216, 0.1468, 0.5294], ["O", 0.5285, 0.0125, 0.0601], ["Si", 0.7031, 0.8826, 0.7947], ["Si", 0.3011, 0.4914, 0.2292], ["Si", 0.8475, 0.4814, 0.6283], ["Si", 0.1422, 0.7926, 0.9146], ["O", 0.114, 0.0761, 0.3157], ["Si", 0.5282, 0.3137, 0.8775], ["O", 0.0156, 0.8485, 0.7097], ["O", 0.3544, 0.8693, 0.4732], ["O", 0.5661, 0.0747, 0.5575], ["O", 0.5839, 0.6934, 0.3456], ["O", 0.2236, 0.8115, 0.2541], ["Si", 0.3252, 0.5716, 0.7632], ["O", 0.3909, 0.8291, 0.0888], ["Si", 0.7434, 0.3988, 0.9749], ["O", 0.7209, 0.9331, 0.6644], ["O", 0.8473, 0.2803, 0.4076]]}, "structure_after_r2scan": {"lattice_angstrom": [[11.595, -0.157, 0.006], [-0.157, 11.638, -0.205], [0.006, -0.205, 11.766]], "sites_fractional": [["O", 0.4264, 0.8536, 0.6974], ["O", 0.5265, 0.661, 0.6097], ["O", 0.0468, 0.9136, 0.9248], ["O", 0.4147, 0.1656, 0.6643], ["O", 0.6457, 0.9957, 0.8556], ["O", 0.4134, 0.9976, 0.8716], ["O", 0.2718, 0.5207, 0.8843], ["Zr", 0.1907, 0.8193, 0.4159], ["Si", 0.0081, 0.027, 0.2465], ["O", 0.7894, 0.2758, 0.9156], ["Si", 0.5469, 0.2128, 0.639], ["O", 0.5446, 0.3056, 0.536], ["O", 0.1398, 0.1168, 0.929], ["Zr", 0.0636, 0.6805, 0.665], ["Zr", 0.5436, 0.4889, 0.6019], ["O", 0.7484, 0.3802, 0.1146], ["Si", 0.3382, 0.9241, 0.7781], ["O", 0.0529, 0.6917, 0.867], ["O", 0.8977, 0.7367, 0.0918], ["O", 0.6215, 0.9103, 0.389], ["Si", 0.6703, 0.4059, 0.2251], ["Si", 0.5354, 0.0438, 0.9256], ["Si", 0.2958, 0.4207, 0.9711], ["O", 0.8215, 0.5046, 0.9437], ["O", 0.5992, 0.2937, 0.2664], ["O", 0.2158, 0.6222, 0.7037], ["Si", 0.496, 0.9035, 0.1388], ["O", 0.4145, 0.147, 0.3922], ["O", 0.6206, 0.7791, 0.7839], ["O", 0.4018, 0.3475, 0.9234], ["Si", 0.2561, 0.841, 0.1202], ["O", 0.9791, 0.438, 0.301], ["O", 0.3116, 0.4741, 0.0977], ["O", 0.0157, 0.0599, 0.1127], ["Zr", 0.865, 0.2233, 0.7769], ["O", 0.5441, 0.1815, 0.9228], ["Si", 0.9516, 0.9249, 0.7992], ["O", 0.1873, 0.3311, 0.9652], ["O", 0.1041, 0.9471, 0.4864], ["Si", 0.6951, 0.0539, 0.5903], ["O", 0.7921, 0.7859, 0.2902], ["O", 0.3921, 0.4774, 0.6859], ["O", 0.5784, 0.5073, 0.2092], ["Zr", 0.9456, 0.6129, 0.986], ["Si", 0.8831, 0.1523, 0.4246], ["Si", 0.5209, 0.5762, 0.3177], ["Si", 0.2786, 0.1385, 0.6642], ["O", 0.2605, 0.0077, 0.7059], ["O", 0.8293, 0.8624, 0.8342], ["O", 0.3356, 0.3793, 0.2966], ["Zr", 0.4648, 0.9861, 0.4119], ["O", 0.1127, 0.7022, 0.5082], ["Si", 0.9137, 0.7698, 0.2269], ["Si", 0.1409, 0.2404, 0.8682], ["O", 0.7555, 0.4598, 0.3232], ["O", 0.516, 0.4897, 0.4259], ["O", 0.0232, 0.5307, 0.1012], ["O", 0.3899, 0.6001, 0.2786], ["O", 0.8627, 0.3484, 0.6714], ["O", 0.6031, 0.8258, 0.1755], ["O", 0.1738, 0.7567, 0.0367], ["O", 0.9303, 0.5734, 0.6959], ["Si", 0.0415, 0.5441, 0.2383], ["Si", 0.5003, 0.7387, 0.7207], ["O", 0.0034, 0.1536, 0.4948], ["O", 0.2448, 0.8382, 0.839], ["O", 0.4405, 0.9665, 0.2471], ["O", 0.7091, 0.5042, 0.6426], ["O", 0.9921, 0.8877, 0.2484], ["O", 0.613, 0.406, 0.9414], ["Si", 0.6544, 0.8062, 0.3028], ["Zr", 0.4663, 0.3011, 0.3711], ["O", 0.4216, 0.6658, 0.808], ["O", 0.2194, 0.2265, 0.7547], ["O", 0.9876, 0.6672, 0.281], ["O", 0.0158, 0.2773, 0.8328], ["O", 0.2147, 0.9669, 0.0751], ["O", 0.896, 0.0855, 0.3022], ["Si", 0.106, 0.0223, 0.0159], ["O", 0.9277, 0.0559, 0.7772], ["O", 0.1764, 0.5422, 0.2678], ["Si", 0.1174, 0.0814, 0.4623], ["O", 0.7921, 0.0806, 0.4987], ["Si", 0.8696, 0.4157, 0.3831], ["O", 0.8888, 0.4863, 0.5004], ["O", 0.551, 0.3165, 0.7453], ["O", 0.6857, 0.166, 0.6814], ["O", 0.2206, 0.143, 0.5379], ["O", 0.5435, 0.9979, 0.0516], ["Si", 0.7027, 0.8919, 0.7833], ["Si", 0.3025, 0.4949, 0.2341], ["Si", 0.845, 0.4786, 0.632], ["Si", 0.1377, 0.795, 0.9122], ["O", 0.1202, 0.0771, 0.3199], ["Si", 0.5268, 0.3113, 0.8813], ["O", 0.021, 0.8465, 0.7111], ["O", 0.3414, 0.8795, 0.4637], ["O", 0.5649, 0.0765, 0.5478], ["O", 0.5938, 0.6903, 0.3509], ["O", 0.223, 0.8167, 0.2478], ["Si", 0.3243, 0.5683, 0.7666], ["O", 0.3893, 0.8257, 0.0828], ["Si", 0.7455, 0.392, 0.9784], ["O", 0.7188, 0.9364, 0.6534], ["O", 0.8463, 0.2808, 0.4043]]}, "run_times": ["r²SCAN and HSE06 on the channel's crystal in our DFT code (8 atoms): 91 s on 16 vCPUs (AMD EPYC).", "melt, quench and vibrations of the glass with PET-MAD, 6 runs (105 atoms): 2,096 to 2,919 s each on 4 vCPUs (AMD EPYC).", "r²SCAN relaxation of the glass in our DFT code, 6 runs (105 atoms): 147 to 298 s each on 16 vCPUs (AMD EPYC, Intel Xeon).", "levels of the glass in our DFT code, once with HSE06 and twice with dielectric-dependent PBE0, 6 runs (105 atoms): 172 to 448 s each on 16 vCPUs (AMD EPYC, Intel Xeon).", "melt and quench of the insulator on the channel with PET-MAD, 10 runs (250 atoms): 968 to 1,474 s each on 16 vCPUs (AMD EPYC).", "r²SCAN relaxation of the stack in our DFT code, 10 runs (250 atoms): 238 to 659 s each on 16 vCPUs (AMD EPYC, Intel Xeon)."]}